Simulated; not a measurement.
{"formula": "BaAu2Sn2", "space_group": "P4/nmm", "property": "surface energy and work function", "of": {"face": "(0 0 1)", "terminations": ["half a plane of Ba, with Sn at 1.32 Å beneath it as cut", "half a plane of Ba, with Au at 1.43 Å beneath it as cut"]}, "method": {"name": "r²SCAN on a slab", "program": "dft", "known_error": "In our r²SCAN tests, work functions were 0.2 eV too low on average and up to 0.7 (37 faces of 16 crystals), and five elements' mean surface energies within 21% of measurement; compounds' are untested."}, "notes": ["The surface stress is rough: in our test on one face of a metal, it went from 0.8 to 1.9 N/m with the mesh and the thickness.", "The cut leaves half of one plane on each side, and a face that ends in a whole plane can have very different values.", "The cut breaks 17.0 Ba–Au (3.64 to 3.71 Å), 17.0 Ba–Sn (3.67 to 3.77 Å) and 4.3 Au–Sn (2.76 Å) bonds per nm², for the two new faces together.", "The slab's two sides differ, so its energy and stress are their means, and any pair of numbers is in the order of the terminations.", "The slab is bare and stoichiometric. A learned potential (PET-OMat) chose its cut and starting positions, from which r²SCAN relaxed it, with its middle held. A reconstruction may have been missed, and no other thickness was tried.", "The values leave out spin–orbit coupling."], "caution": "The crystal's structure or ground state is in some doubt; see the notes after the results.", "values": {"mean_surface_energy_J_per_m2": 0.89, "work_function_eV": [2.22, 1.85], "mean_tensile_surface_stress_averaged_over_directions_N_per_m": -0.3, "outer_atoms_move_out_from_slab_middle_A": [{"Ba": -0.32}, {"Ba": -0.37}]}, "structure": {"origin_choice": 2, "cell": {"a": 4.844, "c": 11.214}, "sites": [["Ba", "2c", 0.25, 0.25, 0.2421], ["Au", "2a", 0.75, 0.25, 0], ["Au", "2c", 0.25, 0.25, 0.6303], ["Sn", "2b", 0.75, 0.25, 0.5], ["Sn", "2c", 0.25, 0.25, 0.876]], "relaxed_in": "r²SCAN", "starting_structure": "a measured one from the Crystallography Open Database", "slab": {"atoms": 20, "thickness_A": 11.2, "surface_cell": {"a": 6.85, "b": 6.85, "gamma": 90.0}}}, "ground_state": {"method": "r²SCAN", "program": "dft", "energy_above_hull_meV_per_atom": 0, "magnetic_order": "none"}, "notes_on_the_results": {"notes": ["Another cut of this face gives 0.84 J/m², as the mean of its two sides.", "The remaining notes are on the crystal's structure and ground state.", "Learned potentials relaxed some other structures of this formula and put them higher, and DFT didn't calculate them, so one may still be lower."]}, "run_times": {"this_property": ["The learned potential PET-OMat, first guess at the structure, which DFT may not use (10 atoms): 8 s on 4 vCPUs (Intel Xeon).", "The learned potential PET-OMat, screening and relaxations of candidate slabs, 3 runs (at most 112 atoms): from 28 s (1 face) to 4.2 min (13 faces) on 16 vCPUs, summing to 5.2 min.", "r²SCAN relaxation in a fixed cell, 4 runs (cell with vacuum): from 12 s (10 atoms, 64 k-points, 4 steps) to 83 s (40 atoms, 18 k-points, 6 steps) on 16 vCPUs (AMD EPYC), summing to 3.0 min.", "r²SCAN single point, 7 runs: from 13 s (10 atoms, 864 k-points) to 85 s (40 atoms, 40 k-points, cell with vacuum) on 16 vCPUs (AMD EPYC), summing to 4.2 min.", "r²SCAN single point (10 atoms, 144 k-points, cell with vacuum): 36 s on 4 vCPUs (AMD EPYC).", "Together these used 3.3 vCPU-hours.", "These runs were for 4 cuts of its faces together."]}}